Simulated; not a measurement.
{"formula": "CuGa2", "space_group": "Fm-3m", "property": "relaxed structure and formation energy", "method": {"name": "r²SCAN", "program": "dft", "known_error": "On alloys and other crystals with few anions or none in our tests, it missed measured formation enthalpies by 0.05 eV per atom and volumes by 1.5% on average. Its competing phases and elements may have used any of our builds. Put on one zero, their energies agreed within 0.13 meV per atom in nine of ten, but about one magnetic run in fifty ended in another state."}, "notes": ["A learned potential took the relaxation's first steps, and DFT finished it. No distortion of lower symmetry was looked for, except any that an order of spins or orbitals brings, so the crystal may be unstable against one.", "The hull is built from a list of measured and predicted phases of these elements, in the same method. Most of those were relaxed by a learned potential and then loosely by DFT, which in a few left the potential's cell as it was.", "In our tests the cohesive energies of 22 transition metals missed by 0.4 eV per atom on average, and a compound carries its elements' errors in proportion.", "The states at the Fermi level are averaged over about 0.1 eV.", "The formation energy is relative to fcc Cu and α-Ga."], "structure": {"cell": {"a": 5.75}, "sites": [["Cu", "4a", 0, 0, 0], ["Ga", "8c", 0.25, 0.25, 0.25]], "relaxed_in": "r²SCAN", "before_relaxation": {"source": "a calculated one from the Alexandria database", "space_group": "Fm-3m", "cell": {"a": 5.848}, "sites": [["Cu", "4a", 0, 0, 0], ["Ga", "8c", 0.25, 0.25, 0.25]]}}, "values": {"formation_energy_eV_per_atom": -0.099, "energy_above_hull_meV_per_atom": 0, "cohesive_energy_eV_per_atom": 3.29, "band_gap_eV": 0.0, "states_at_fermi_level_per_eV_per_atom": 0.29, "unenhanced_sommerfeld_coefficient_mJ_per_K2_per_mol_of_atoms": 0.68, "density_g_per_cm3": 7.09, "volume_Å3_per_atom": 15.84, "magnetic_order": "none", "dimensions_of_bonding": 3, "is_polar": false, "nearest_neighbours_Å": {"Cu–Ga": 2.49}, "neighbours": {"Cu": "8 Ga at 2.49 Å [cube]", "Ga": "4 Cu at 2.49 Å and 6 Ga at 2.87 Å"}, "lowest_mixture_of_other_formulas": [{"formula": "CuGa", "space_group": "C2/m", "share_of_atoms": 0.667, "formation_energy_eV_per_atom": -0.116, "structure_is_from": "our own calculations"}, {"formula": "Ga", "share_of_atoms": 0.333}], "energy_above_that_mixture_meV_per_atom": -22}, "measured": ["Measured on Ga2Cu (P4/mmm): volume 15.59 Å³/atom (diffraction)."], "notes_on_the_results": {"notes": ["Another structure of this formula, a measured one (COD 1524302) in space group P4/mmm, lies 21 meV per atom above the crystal.", "The relaxed crystal is itself among the listed phases, one built by analogy with a form of CuAl₂.", "No lower state came from starting with parallel spins."]}, "run_times": {"relaxation_and_ground_state": ["The learned potential PET-MAD, first guess at the structure, which DFT may not use (3 atoms): 10 s on 4 vCPUs (Intel Xeon).", "r²SCAN single point, 4 runs (3 atoms): from 3 s (9×9×9 k-mesh, spin-polarised, light settings) to 5 s (6×6×6 k-mesh, spin-polarised) on 4 vCPUs (AMD EPYC), summing to 15 s.", "r²SCAN relaxation, 2 runs (3 atoms): 5 s (9×9×9 k-mesh, 4 steps) and 7 s (16×16×16 k-mesh, 5 steps) on 4 vCPUs (AMD EPYC).", "r²SCAN single point with band energies (3 atoms, 1,024 k-points, bands at 145 k-points): 5 s on 4 vCPUs (AMD EPYC).", "Together these used 2.8 vCPU-minutes."]}}